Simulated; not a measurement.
{"formula": "Ca5Si3", "space_group": "I4/mcm", "property": "Seebeck coefficient against doping and temperature", "of": {"carriers": "holes"}, "method": {"name": "Boltzmann equation at a constant relaxation time, on r²SCAN's bands with spin–orbit coupling", "program": "The DFT code and BoltzTraP2 26.3.1", "known_error": "In our tests on six undoped semimetals at 300 K, it had the wrong sign in four, and missed the measured coefficients by 9 to 177 μV/K. In later tests with the DFT code on ScAs and WSi₂, whose bands overlap by over 1 eV, it had the right signs, and missed their small coefficients by up to 7 μV/K. Our only test on a doped crystal whose bands overlap by over 0.1 eV in r²SCAN was Cu₃SbSe₄, which is really a semiconductor, and there it missed measured coefficients by up to 340 μV/K."}, "notes": ["BoltzTraP2 interpolated the bands from 303 k-points that symmetry leaves distinct, and misses further points near the edges by about 2 meV.", "Each mass is that of one parabolic band with as many holes and the same conductivity or Seebeck coefficient. Those are of the holes alone, and count the undoped crystal's own among them.", "The values without an axis are for grains of all orientations side by side.", "While one sign of carrier conducts, the coefficient depends on how the relaxation time changes with energy, and not on its length. The second set of values has scattering in proportion to the density of states, which in doped crystals missed measurements by more, nearly always falling short, and sometimes had the wrong sign. Among undoped semimetals it had the measured sign in CoSi, NbP, NbAs, TaAs and ScAs, but on r²SCAN's bands not in Fe₂VAl.", "Doping only moves the Fermi level in the static crystal's bands, which is crude at 10²¹ per cm³. Phonon drag and polarons are left out, and whether the crystal can be so doped or so heated isn't calculated."], "caution": "Some of these results are doubtful; see the notes after them.", "structure": {"cell": {"a": 7.644, "c": 14.757}, "sites": [["Ca", "4c", 0, 0, 0], ["Ca", "16l", 0.181, 0.681, 0.1391], ["Si", "4a", 0, 0, 0.25], ["Si", "8h", 0.3879, 0.8879, 0]], "relaxed_in": "r²SCAN", "starting_structure": "a measured one from the Crystallography Open Database"}, "values": {"net_doping_per_cm3": [1e+18, 1e+19, 1e+20, 1e+21], "seebeck_coefficient_microvolt_per_K": {"300 K": [6, 7, 18, 56], "600 K": [-18, -17, -10, 46], "900 K": [-33, -32, -27, 20]}, "seebeck_coefficient_with_scattering_by_density_of_states_microvolt_per_K": {"300 K": [-88, -89, -101, -129], "600 K": [-60, -61, -66, -102], "900 K": [-58, -58, -60, -81]}, "seebeck_coefficient_by_axis_microvolt_per_K": {"a": {"300 K": [-14, -13, -4, 47], "600 K": [-41, -41, -35, 20], "900 K": [-56, -55, -52, -12]}, "c": {"300 K": [60, 61, 68, 70], "600 K": [67, 68, 76, 104], "900 K": [65, 66, 73, 107]}}, "conductivity_over_relaxation_time_1e18_per_ohm_m_s": {"300 K": [14, 14, 14, 19], "600 K": [19, 19, 19, 20], "900 K": [25, 25, 25, 24]}, "conductivity_over_relaxation_time_by_axis_1e18_per_ohm_m_s": {"a": {"300 K": [15, 15, 15, 17], "600 K": [23, 23, 22, 21], "900 K": [31, 31, 30, 27]}, "c": {"300 K": [12, 12, 13, 21], "600 K": [12, 13, 13, 19], "900 K": [14, 15, 15, 20]}}, "undoped_seebeck_coefficient_microvolt_per_K": {"300 K": 6, "600 K": -18, "900 K": -33}, "undoped_seebeck_coefficient_with_scattering_by_density_of_states_microvolt_per_K": {"300 K": -88, "600 K": -60, "900 K": -58}, "undoped_seebeck_coefficient_by_axis_microvolt_per_K": {"a": {"300 K": -14, "600 K": -41, "900 K": -56}, "c": {"300 K": 60, "600 K": 67, "900 K": 65}}, "undoped_conductivity_over_relaxation_time_1e18_per_ohm_m_s": {"300 K": 14, "600 K": 19, "900 K": 25}, "undoped_conductivity_over_relaxation_time_by_axis_1e18_per_ohm_m_s": {"a": {"300 K": 15, "600 K": 23, "900 K": 31}, "c": {"300 K": 12, "600 K": 12, "900 K": 14}}, "undoped_carriers_of_each_sign_per_cm3": {"300 K": 1.9e+20, "600 K": 3.4e+20, "900 K": 5.2e+20}, "fermi_level_below_the_valence_band_top_eV": {"300 K": [0.01, 0.01, 0.02, 0.07], "600 K": [-0.04, -0.04, -0.03, 0.03], "900 K": [-0.09, -0.09, -0.08, -0.01]}, "conductivity_mass_in_electron_masses": {"300 K": [1.7, 1.7, 1.8, 2.4], "600 K": [2.8, 2.8, 2.8, 3.1], "900 K": [3.4, 3.4, 3.4, 3.5]}, "seebeck_mass_in_electron_masses": {"300 K": [4.1, 4.2, 4.2, 4.9], "600 K": [4.8, 4.8, 4.8, 4.9], "900 K": [4.4, 4.4, 4.4, 4.4]}, "highest_power_factor_over_relaxation_time_1e10_W_per_m_K2_s": {"300 K": 5.9, "600 K": 4.3, "900 K": 0.98}, "doping_at_that_power_factor_per_cm3": {"300 K": 1e+21, "600 K": 1e+21, "900 K": 1e+21}, "seebeck_coefficient_at_that_power_factor_microvolt_per_K": {"300 K": 56, "600 K": 46, "900 K": 20}, "overlap_of_these_bands_eV": 0.16}, "ground_state": {"method": "r²SCAN", "program": "dft", "energy_above_hull_meV_per_atom": 0, "magnetic_order": "none"}, "notes_on_the_results": {"notes": ["The undoped crystal's own electrons and holes change the coefficient by 10 μV/K or more up to 10²¹ per cm³ at 300 K, up to 10²¹ at 600 K and up to 10²¹ at 900 K, and the second set's often at heavier doping and lower temperature too. Those values, of which some even have their sign reversed, hang on the overlap, and on giving electrons and holes the same relaxation time. r²SCAN can close a real gap. HSE06 gives these bands no gap.", "The bands have an overlap of 0.16 eV, against an overlap of 0.15 eV without spin–orbit coupling. A narrow gap or an overlap can change much with the method, and these results with it.", "Within 0.3 eV of their top, the valence bands have maxima at a point near k = (0.3, 0, 0) (4 valleys), at the zone-boundary point k = (0.5, 0.5, 0) (2 valleys, 0.03 eV lower), at the zone-boundary point k = (0.5, 0.5, 0) (2 valleys, 0.09 eV lower) and at a point near k = (0.37, 0.37, 0) (4 valleys, 0.29 eV lower). Here k is in the reciprocal axes of the conventional cell. Valleys with a barrier of under 15 meV between them count as one.", "If the real crystal has a gap, even HSE06 may leave it too narrow or closed, since the structure was relaxed without one, which can move the bonds that set it.", "The undoped values hang on the overlap, and the coefficient above all on the assumption that electrons and holes have the same relaxation time. At 300 K the two sets disagree even in its sign, so the bands alone don't settle it.", "The highest power factor is sought among the dopings of 10¹⁷ to 10²¹ per cm³ that give the coefficient the carriers' own sign, and leave the Fermi level within 0.5 eV of the overlap. At 300, 600 and 900 K it is still rising at one of those limits. At 300, 600 and 900 K its coefficient is under 100 μV/K in size, so the carriers' own conduction of heat would leave a poor thermoelectric."]}, "run_times": {"this_property": ["r²SCAN+SOC single point with band energies, 4 runs (16 atoms, 147 k-points): from 20 s (bands at 9 k-points) to 93 s (bands at 200 k-points) on 16 vCPUs (AMD EPYC), summing to 3.4 min.", "BoltzTraP2, band interpolation and Boltzmann transport (16 atoms, 14 bands, 303 irreducible k-points): 10 s on 4 vCPUs (AMD EPYC).", "BoltzTraP2, band interpolation and search for valleys (16 atoms, 14 bands, 303 irreducible k-points): 9 s on 4 vCPUs (AMD EPYC).", "Together these used 56 vCPU-minutes."]}}